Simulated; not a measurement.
{"formula": "MgCo3(P2O7)2", "space_group": "P2_1/c", "property": "orbital make-up of the electronic states", "method": {"name": "r²SCAN+U (U = 2.3 eV on Co), with Löwdin's projections of the states", "program": "our DFT code", "known_error": "In our tests on eleven compounds of Cr to Ni, VASP's U, which acts on other orbitals than our DFT code's, gave the d states 1 to 9 points more of the valence edge, in one made the lowest empty state another band's, and moved the d states' centre up by up to 0.4 eV and the anion's p down by up to 0.6 in the five where those were compared, while another choice of orbitals often changes a share by 10 to 60% of itself."}, "notes": ["Our DFT code projects the states on free atoms' orbitals, made orthogonal by Löwdin's method, and our own script averages over energy, so counts and shares are approximate.", "A shell's centre is the mean energy of the middle 80% of its filled states, over all its element's atoms, and its marks are the means around their 10% and 90% points. Its count includes its share of the bonds, so a formally empty shell has one too.", "What a shell has below the lowest energy that is counted, as in the 2s bands of N, O and F, is left out, so its count can be short.", "Energies are from the valence-band top, and states are counted down to −12 eV. A shell may have gaps between its marks, so its centre is a mean and needn't be a level. Weight in a distant band can pull a mark far out, and the centre too.", "The U lowers the filled states of the shell that it acts on and raises the empty ones, so these figures depend on its size.", "The shares of the highest filled and the lowest empty state are means over any states that are degenerate with them. Those within 0.3 eV can differ, since a flatter band nearby can outweigh that state.", "The rest of the states lies in shells that aren't named, such as most elements' outer s, or in no orbital, as between the atoms. Most metals' empty p shells aren't projected on, so their neighbours' counts and shares take in part of that weight.", "The remaining notes are on the crystal's structure and ground state.", "In our tests on oxides, the gap in r²SCAN with a U missed measured ones by 0.5 eV on average, and was about as often too wide as too narrow.", "r²SCAN+U can choose the wrong magnetic order, or give one to a crystal that really has none."], "caution": "The crystal's structure or ground state is in some doubt; see the notes after the results.", "structure": {"cell": {"a": 7.238, "b": 7.359, "c": 9.612, "beta": 113.19}, "sites": [["Mg", "2a", 0, 0, 0], ["Co", "2b", 0.5, 0, 0], ["Co", "4e", 0.3163, 0.1302, 0.4771], ["P", "4e", 0.0833, 0.0934, 0.6981], ["P", "4e", 0.3632, 0.7005, 0.1854], ["O", "4e", 0.122, 0.2413, 0.6033], ["O", "4e", 0.1317, 0.5528, 0.8308], ["O", "4e", 0.1589, 0.5957, 0.1565], ["O", "4e", 0.2063, 0.12, 0.8701], ["O", "4e", 0.3, 0.6204, 0.6012], ["O", "4e", 0.4706, 0.7103, 0.3572], ["O", "4e", 0.4753, 0.5819, 0.1154]], "relaxed_in": "r²SCAN+U (U = 2.3 eV on Co)", "starting_structure": "a calculated one from the Materials Project"}, "values": {"filled_shells": {"Co 3d": {"electrons_per_atom": 7.2, "centre_eV": -2.46, "lower_mark_eV": -5.4, "upper_mark_eV": -0.3}, "P 3p": {"electrons_per_atom": 1.1, "centre_eV": -6.17, "lower_mark_eV": -9.8, "upper_mark_eV": -2.9}, "O 2p": {"electrons_per_atom": 5.1, "centre_eV": -3.8, "lower_mark_eV": -7.5, "upper_mark_eV": -1.2}}, "shares_within_0.3_eV_of_the_valence_band_top_percent": {"Co 3d": 74, "O 2p": 24, "the rest": 1}, "shares_within_0.3_eV_of_the_conduction_band_bottom_percent": {"Co 3d": 95, "O 2p": 4, "the rest": 1}, "shares_of_the_highest_filled_state_percent": {"Co 3d": 69, "O 2p": 29, "the rest": 1}, "shares_of_the_lowest_empty_state_percent": {"Co 3d": 95, "O 2p": 3, "the rest": 1}}, "ground_state": {"method": "r²SCAN+U", "program": "our DFT code", "energy_above_hull_meV_per_atom": 46, "magnetic_order": "antiferromagnetic"}, "notes_on_the_results": {"notes": ["The remaining notes are on the crystal's structure and ground state.", "The electrons with a U may settle in several states, and this is the lowest that a search found in this cell."]}, "run_times": {"this_property": ["Our DFT code, r²SCAN+U single point with density of states (44 atoms, 48 k-points, 504-point k-mesh for the density of states, spin-polarised): 11 min on 16 vCPUs (Intel Xeon)."]}}